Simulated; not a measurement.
{"formula": "HfO2", "space_group": "P2_1/c", "property": "point defect", "of": {"defect": "interstitial Ar"}, "method": {"name": "r²SCAN supercell at one k-point, searched from several starting structures in PBEsol, corrected for its size, and set against HSE06's band edges, with the energies of the states that are stable or nearly so from a larger supercell of 144 atoms", "program": "VASP 6.6.1, with our DFT code for the band edges and the permittivity, and pydefect 0.10.1 for the correction", "known_error": "This sort of defect wasn't checked systematically, but donors' levels deeper than 0.1 eV were 0.4 eV from measured ones on average, and anion vacancies' 0.6 eV; formation energies were 0.5 eV off for Schottky and Frenkel pairs, nearly all in halides, and a like calculation of neutral oxygen vacancies was 0.8 eV off; those tests had no larger supercell."}, "notes": ["Charges from +2 to −2 were calculated, in a supercell of 72 atoms whose images lie 9.5 Å apart. There, at one mean-value k-point, away from Γ, VASP relaxed 27 defect structures with PBEsol, and then, with r²SCAN, the best at each charge that the defect held. A relaxation stops, often at its first step in the second functional, once it is predicted to gain under 4 meV more in the first or 8 meV in the second, and that gain is counted. One that runs out of steps may have up to 50 meV left. The size correction (after Kumagai and Oba) uses a static permittivity of 15 to 20 by axis.", "The remaining notes are on the crystal's structure and ground state.", "The gap in r²SCAN is typically 20 to 30% too narrow, by our tests."], "structure": {"cell": {"a": 5.115, "b": 5.181, "c": 5.296, "beta": 99.48}, "sites": [["Hf", "4e", 0.2238, 0.0419, 0.2918], ["O", "4e", 0.0519, 0.7424, 0.5216], ["O", "4e", 0.4302, 0.1667, 0.6556]], "relaxed_in": "r²SCAN", "starting_structure": "a measured one from the Crystallography Open Database"}, "values": {"host_band_gap_eV": 5.69, "stable_charges": [2, 0, -1], "transition_levels": [{"charges": "+2/0", "above_valence_band_eV": 1.49, "below_conduction_band_eV": 4.2}, {"charges": "0/-1", "above_valence_band_eV": 5.28, "below_conduction_band_eV": 0.41}], "formation_energy_with_fermi_level_at_valence_band_top_eV": {"+2": 3.78, "+1": 5.49, "0": 6.76, "-1": 12.04, "-2": 18.13}, "formation_energy_with_fermi_level_in_mid_gap_eV": 6.76, "growth_for_these_energies": {"favours_the_defect": "most", "chemical_potentials_from_elements_at_0_K_eV": {"Ar": 0.0}, "in_equilibrium_with": ["elemental Ar"]}, "unpaired_electrons": {"+2": 0, "0": 0, "-1": 1}, "capture_of_a_carrier": {"charge_before": 2, "captures": "electron", "zero_phonon_line_eV": 3.98, "relaxation_energy_eV": 3.38, "mean_phonon_energy_meV": null, "huang_rhys_factor": null, "classical_barrier_to_nonradiative_capture_eV": null, "emission_peak_if_radiative_eV": null, "emission_width_at_300_K_eV": null}}, "ground_state": {"method": "r²SCAN", "program": "our DFT code", "energy_above_hull_meV_per_atom": 0, "magnetic_order": "none"}, "notes_on_the_results": {"notes": ["Where this defect is positive or negative, the Ar atom itself probably stays neutral, and the carriers lie mostly on the host's atoms, so those levels aren't Ar's own. It wasn't tested whether the same distortion would hold them without the Ar, and no barrier to it was calculated.", "Aligned by the mean electrostatic potential, HSE06's valence-band top lies 0.69 eV below r²SCAN's, and its conduction-band bottom 0.45 eV above r²SCAN's, whose gap is 4.55 eV with the supercell's settings. These values leave out spin–orbit coupling, which hardly changes the ground state's gap. Unless it is said below, a deep level stays put while those edges move, so its depth changes by that edge's shift.", "With r²SCAN, VASP also relaxed the states that are stable or nearly so in a larger supercell, of 144 atoms whose images lie 12.4 Å apart, and corrected them likewise. That changed their energies by +0.02 eV at +2, +0.02 eV at +1, +0.04 eV at 0 and +0.02 eV at −1. The results include those changes, while the structures, the relaxation that follows a capture and any other state's energy are the first cell's. Counting from the valence-band top, the first cell alone gave (+2/0) at 1.48 eV; (0/−1) at 5.30 eV.", "The level (+2/0) takes more than one electron at once (negative U), and there the charge +1 lies 0.22 eV higher.", "At a charge of 0, it has 7 O at 2.33 to 2.69 Å and 3 Hf at 2.48 to 2.66 Å. At a charge of −1, with one unpaired electron and 51% of the atoms' spin on one Hf, it has 7 O at 2.38 to 2.72 Å and 3 Hf at 2.50 to 2.68 Å, and one O atom has moved 0.7 Å away from it. At a charge of +2, it has 9 O at 2.47 to 2.88 Å and 4 Hf at 2.51 to 2.95 Å, and one O atom has moved 1.9 Å away from it.", "At a charge of +2 the defect can capture an electron from the conduction-band bottom, which frees 3.98 eV. The atoms then rearrange, by 34.1 amu^½ Å in mass-weighted distance, and give 3.38 eV to phonons, so the emission peaks at 0.60 eV. Of that relaxation, 0.31 eV is the correction for the cell's size, mostly for the ions' polarisation beyond it. The motion and its forces are only those within the cell. An atom moves by 1.5 Å or more, so that distance is too long if a like site lies nearer. By the forces that set off that motion, the phonons' mean energy is 52 meV, and so the Huang–Rhys factor is 65. That makes the band 0.99 eV wide at half its height in the cold, and 1.13 eV at 300 K. The two states' parabolas cross 0.03 eV up, which is the classical barrier to capture without light. Any error in HSE06's gap passes into these energies. This capture is at the level (+2/+1), 1.71 eV above the valence-band top and 3.98 eV below the conduction-band bottom. That isn't among the levels above, since the state at a charge of +1 misses being stable by 0.22 eV where it comes nearest. In that state, with one unpaired electron and 60% of the atoms' spin on one O, it has 7 O at 2.26 to 2.73 Å and 3 Hf at 2.58 to 2.61 Å, and one O atom has moved 0.8 Å away from it. One pair of parabolas doesn't describe so long a move, so the phonons' energy, the Huang–Rhys factor and the barrier can't be trusted. By these energies so much of what the capture frees goes to phonons that it would hardly give light, so its peak and width are only for information. In our tests in GaN, this method's emission peaks were 0.15 to 0.9 eV too low.", "At a charge of −2, where it isn't stable, the last carriers may be the band's own, which only so small a cell holds near the defect. The level (0/−1) lies inside r²SCAN's own conduction band, and would leave the gap if it moved with that edge to HSE06's. Each charge's spin was chosen at a k-point that splits degenerate levels, and in PBEsol unless another came close there, so a higher one may be the true one. Only its likeliest places were calculated, so a lower one may have been missed. Only the nearest neighbours are listed, so longer bonds may be left out. HSE06 often makes so wide a gap too narrow, by a few tenths of an eV or, in the widest, by over 2 eV, so levels may lie further from one edge or both than is given, and one just inside the true gap may be missed. The edges' error also passes into the formation energies of charged states, and of those with a shallow or localised carrier.", "The functionals r²SCAN and HSE06 agree that this defect can turn positive (a donor level) or negative (an acceptor level), and that it is stable at a charge of +2, 0 and −1. A level counts here however deep it is, and needn't dope the crystal. Of the levels that can be compared, (+2/0) differs most: r²SCAN and HSE06 put it 26% and 28% of the way up their gaps, and differ by 2% of the gap. These results aren't independent: the hybrid starts from r²SCAN's structures and spins and tries no other charge, and r²SCAN takes HSE06's band edges. The defect wasn't calculated in DD-RSH-CAM.", "Across a series of dopants between the atoms in this crystal, r²SCAN, HSE06 and DD-RSH-CAM agree on the trend of the levels that all three give as values. Among 7 dopants, 33 pairs of those levels have the same charges and lie at least 5% of the gap apart in some functional, and all three put 33 of these pairs in the same order. That leaves out any level that one of them doesn't settle, on which they may agree less. On whether a dopant can turn positive, negative, both or neither anywhere in the gap, they agree for 6 of the 6 whose stable charges all three give."]}, "run_times": {"this_property": ["Our DFT code, r²SCAN single point (12 atoms, 72 k-points): 15 s on 4 vCPUs (Intel Xeon).", "Our DFT code, HSE06 single point with band energies (12 atoms, 40 k-points, bands at 5 k-points): 63 s on 16 vCPUs (Intel Xeon).", "Our DFT code, r²SCAN single point with band energies (12 atoms, 126 k-points, bands at 4 k-points): 15 s on 4 vCPUs (Intel Xeon).", "Our DFT code, r²SCAN DFPT Γ-point phonons, permittivity and Born charges with their ground state (12 atoms, 72 k-points, further k-points of its own for the field's response): 29 s on 16 vCPUs (Intel Xeon).", "pydefect, finite-size charge corrections, 31 runs: 2 to 3 s each on 4 vCPUs (AMD EPYC), summing to 66 s.", "Its runs, timed or not, include those on the perfect crystal, and any on an element, but not those behind its hull of competing phases."]}}